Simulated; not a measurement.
{"formula": "BiNbO4", "space_group": "P-1", "property": "vacancy", "of": {"defect": "Nb vacancy", "site": ["Nb", "2i", 0.2768, 0.6554, 0.6783], "charge": 0}, "method": {"name": "r²SCAN supercell, relaxed in a fixed cell", "program": "dft", "known_error": "In 25 pure metals the vacancy's energy was 0.3 eV from the measured one on average and up to 1.1 eV off, and five vacancies other than O's in compounds with a gap were 0.2 to 1.1 eV too low; no alloy or metallic compound was checked, and of magnetic compounds only two oxides, whose O vacancies were 0.3 and 0.9 eV too high."}, "notes": ["Those differ slightly, which adds to the error of any difference between the runs, and can by itself fail a check.", "It is in a supercell of 96 atoms that repeats every 11.1 Å.", "In the compound the chemical potential of Nb is at most its element's, and wherever it is lower, the vacancy costs less by as much.", "Only the neutral defect was calculated, though in a crystal with a gap a charged one may cost less.", "An element's sites are numbered in the order in which the structure lists them.", "The values leave out spin–orbit coupling.", "The remaining notes are on the crystal's structure and ground state.", "A real form can lie above another if it is made at high pressure or temperature. DFT can also misrank two forms, as r²SCAN puts rutile above anatase, and hcp Co above bcc.", "With spin–orbit coupling a gap in r²SCAN is usually too narrow, so it needn't be nearer the real one than the gap without."], "caution": "Some of these results are doubtful; see the notes after them.", "values": {"formation_energy_with_its_atom_put_in_its_element_eV": 13.35, "the_same_with_no_atom_moved_eV": 18.79, "element_as": "bcc Nb (space group Im-3m)", "change_of_net_moment_muB": 1.0}, "structure": {"cell": {"a": 5.543, "b": 7.651, "c": 7.973, "alpha": 77.79, "beta": 89.74, "gamma": 92.86}, "sites": [["Bi", "2i", 0.2169, 0.1667, 0.1264], ["Bi", "2i", 0.2651, 0.1219, 0.6282], ["Nb", "2i", 0.255, 0.6747, 0.1779], ["Nb", "2i", 0.2768, 0.6554, 0.6783], ["O", "2i", 0.0386, 0.8442, 0.6472], ["O", "2i", 0.0626, 0.4534, 0.7177], ["O", "2i", 0.0586, 0.894, 0.1765], ["O", "2i", 0.2011, 0.6704, 0.9515], ["O", "2i", 0.3434, 0.6808, 0.4472], ["O", "2i", 0.4209, 0.448, 0.2286], ["O", "2i", 0.4599, 0.1701, 0.8612], ["O", "2i", 0.4943, 0.104, 0.3219]], "relaxed_in": "r²SCAN", "starting_structure": "a measured one from the Crystallography Open Database"}, "ground_state": {"method": "r²SCAN", "program": "dft", "energy_above_hull_meV_per_atom": 8, "magnetic_order": "none"}, "notes_on_the_results": {"notes": ["Of the sites that DFT relaxed, the cheapest is Nb2.", "Relaxing moves the nearest atoms: 5 O by between 0.80 Å inwards and 0.32 Å outwards. That counts only the distance from the site, and the whole move is up to 1.91 Å. The distances that shorten by 0.4 Å or more, to under 3.6 Å, are 1 O–O from 2.83 to 1.31 Å, 1 O–O from 2.93 to 1.38 Å, 1 Bi–O from 2.66 to 2.25 Å, 1 Bi–O from 2.78 to 2.35 Å, 1 Nb–O from 4.17 to 3.23 Å, 1 Nb–O from 4.39 to 3.39 Å and 5 more, which may include new bonds.", "The crystal's gap in r²SCAN is 3.05 eV, and the vacancy leaves 1.0 empty states in it, about 1.4 eV above the valence band.", "Many real oxides, nitrides and halides trap a hole on one or two anions beside a cation's vacancy, and a functional without exact exchange tends to spread it. So such a vacancy's empty levels may lie much deeper in the gap, and nothing here shows that it is a shallow acceptor.", "A learned potential (PET-OMat) gave DFT its first guess. It also pushed the atoms around this vacancy to look for other minima, and the lowest that it reached in that way led DFT to the form that counts. Such a search can miss a still lower one. Six further starting structures for DFT, on one of the sites, had a new bond or two between the vacancy's anions. Those gave no clearly lower form. Also relaxed: Nb2 from its first guess, 0.13 eV higher (its largest move is O's 1.66 Å and its shortest new contact is O–O at 1.31 Å); Nb2 from a starting structure with bonded anions, 1.13 eV higher (its largest move is O's 1.43 Å and its shortest new contact is O–O at 1.21 Å); Nb2 from a starting structure with bonded anions, 1.57 eV higher (its largest move is O's 1.07 Å and its shortest new contact is O–O at 1.21 Å); Nb2 from a starting structure with bonded anions, 1.70 eV higher; Nb2 from a starting structure with bonded anions, 2.14 eV higher; Nb2 from the undistorted crystal, 2.21 eV higher; Nb2 from a starting structure with bonded anions, 2.41 eV higher; Nb2 from a starting structure with bonded anions, 2.68 eV higher. A further site was relaxed only with that potential, which puts Nb1 higher, though it can misrank them.", "The remaining notes are on the crystal's structure and ground state.", "The crystal lies 8 meV per atom above another structure of this formula, a measured one (COD 1532718) in space group Pnna.", "Without spin–orbit coupling, a wide gap in r²SCAN of an oxide of Bi is typically within about 10% of the measured edge of absorption."]}, "run_times": {"this_property": ["The learned potential PET-OMat, relaxations of a supercell with a vacancy (95 atoms, 2 defect positions): 6.1 min on 16 vCPUs (AMD EPYC).", "r²SCAN relaxation in a fixed cell, 18 runs (4 k-points): from 42 s (96 atoms, 7 steps) to 3.5 min (95 atoms, spin-polarised, 22 steps) on 16 vCPUs (AMD EPYC), summing to 36 min.", "r²SCAN single point, 22 runs: from 10 s (24 atoms, 48 k-points) to 1.9 min (95 atoms, 4 k-points, spin-polarised) on 16 vCPUs (AMD EPYC), summing to 18 min.", "r²SCAN single point (24 atoms, 16 k-points): 13 s on 4 vCPUs (AMD EPYC).", "r²SCAN single point (95 atoms, 4 k-points, spin-polarised): 2.2 min on 16 vCPUs (AMD EPYC).", "Together these used 17 vCPU-hours.", "Its runs, timed or not, include those on the perfect crystal, but not any shared ones behind its element's energy."]}}